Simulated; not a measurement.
{"formula": "InTiF6", "space_group": "P-1", "property": "relaxed structure and formation energy", "method": {"name": "r²SCAN+U (U = 1.4 eV on Ti)", "program": "dft", "known_error": "On oxides and halides with a U in our tests, it missed measured formation enthalpies by 0.03 eV per atom and volumes by 1% on average. Its competing phases and elements may have used any of our builds. Put on one zero, their energies agreed within 0.13 meV per atom in nine of ten, but about one magnetic run in fifty ended in another state."}, "notes": ["A learned potential took the relaxation's first steps, and DFT finished it. No distortion of lower symmetry was looked for, except any that an order of spins or orbitals brings, so the crystal may be unstable against one.", "The hull is built from a list of measured and predicted phases of these elements, in the same method. Most of those were relaxed by a learned potential and then loosely by DFT, which in a few left the potential's cell as it was.", "The energies of the metals with a U, and of O₂, F₂ and Cl₂, each have a shift that is fitted to measured formation enthalpies.", "In our tests on fluorides of Cr and Co, the method favoured the metal's higher valence by about 0.2 eV per metal atom, which bears on the energy above the hull.", "A label such as F1 counts that element's sites, in the structure's order.", "The formation energy is relative to tetragonal In, Ti's fitted energy and F₂'s fitted energy.", "Our list of phases has no other structure of this formula, so none was compared.", "In our tests on five chlorides and bromides, the gap in r²SCAN with a U was up to 1.5 eV too narrow. We have tested no fluoride, whose gap may be several eV too narrow.", "r²SCAN+U can choose the wrong magnetic order, or give one to a crystal that really has none.", "A U can give moments to a compound with one d electron that really has none, as it does the metal SrVO₃, and VO₂, whose ions really pair.", "With a U, an order of the d orbitals can distort a crystal far more than it really does."], "caution": "Some of these results are doubtful; see the notes after them.", "structure": {"cell": {"a": 5.186, "b": 5.232, "c": 5.61, "alpha": 63.3, "beta": 62.69, "gamma": 60.95}, "sites": [["In", "1a", 0, 0, 0], ["Ti", "1h", 0.5, 0.5, 0.5], ["F", "2i", 0.1274, 0.7396, 0.7493], ["F", "2i", 0.2637, 0.6277, 0.2514], ["F", "2i", 0.3813, 0.1345, 0.7393]], "relaxed_in": "r²SCAN+U (U = 1.4 eV on Ti)", "before_relaxation": {"source": "a calculated one from the Alexandria database", "space_group": "R-3", "cell": {"a": 5.36, "c": 14.367}, "sites": [["In", "3a", 0, 0, 0], ["Ti", "3b", 0, 0, 0.5], ["F", "18f", 0.015, 0.3927, 0.2476]]}}, "values": {"formation_energy_eV_per_atom": -3.247, "energy_above_hull_meV_per_atom": 4, "band_gap_eV": 1.81, "gap_is_direct": false, "least_direct_gap_eV": 1.89, "density_g_per_cm3": 4.06, "volume_Å3_per_atom": 14.14, "magnetic_order": "ferromagnetic", "kind_of_order_is_decided_in_this_method": false, "net_moment_μB_per_formula_unit": 1.0, "dimensions_of_bonding": 3, "is_polar": false, "nearest_neighbours_Å": {"Ti–F": 1.96, "In–F": 2.07}, "neighbours": {"In": "6 F (2 at 2.07, 2 at 2.08 and 2 at 2.09 Å) [InF₆ octahedron]", "Ti": "6 F (2 at 1.96, 2 at 1.98 and 2 at 2.00 Å) [TiF₆ octahedron, angles 87 to 93°]", "F1": "1 Ti at 2.00 Å and 1 In at 2.07 Å (Ti–F–In 142°)", "F2": "1 Ti at 1.96 Å and 1 In at 2.09 Å (Ti–F–In 145°)", "F3": "1 Ti at 1.98 Å and 1 In at 2.08 Å (Ti–F–In 142°)"}, "shortest_distances_of_other_pairs_Å": {"In–Ti": 3.84}, "lowest_mixture_of_other_formulas": [{"formula": "InF3", "space_group": "R-3c", "share_of_atoms": 0.5, "formation_energy_eV_per_atom": -2.82, "structure_is_from": "the Materials Project"}, {"formula": "TiF3", "space_group": "C2/c", "share_of_atoms": 0.5, "formation_energy_eV_per_atom": -3.682, "structure_is_from": "the Materials Project"}], "energy_above_that_mixture_meV_per_atom": 4}, "notes_on_the_results": {"notes": ["Another state ties with parallel spins, which are shown by convention.", "The lowest orders that were compared lie within 1 meV per magnetic atom of each other, so in this method the crystal would order only below about 10 K, if at all, unless other pairs of spins couple more strongly.", "The crystal's relaxation began in space group R-3 with 8 atoms in the primitive cell, and didn't keep that symmetry.", "Through its 6 F, In shares corners with 6 Ti. Through its 6 F, Ti shares corners with 6 In.", "The magnetic order is undecided, since the lowest states are too close to rank with confidence.", "The gap depends on the order: in r²SCAN+U and on the same k-points, another state, with opposed spins and no net moment, has a gap that is 0.14 eV wider.", "Occupations of the d shells' natural orbitals, out of 1 for each spin, with U = 1.4 eV on Ti: Ti, majority 0.98, 0.18, 0.17, 0.09 × 2 and minority 0.17, 0.16, 0.08 × 2, 0.06.", "The electrons with a U may settle in several states, and this is the lowest that a search found in this cell. The orbitals with a U have less symmetry than the starting structure, and the atoms were free to follow.", "The band gap is indirect, from Γ to the zone-boundary point k = (0.5, 0.5, 0). Both edges of the gap belong to the majority spin. The least direct gap within one spin lies at the zone-boundary point k = (0.5, 0, 0.5). Here k is in the reciprocal axes of the conventional cell."]}, "run_times": {"relaxation_and_ground_state": ["The learned potential PET-MAD, first guess at the structure, which DFT may not use (8 atoms): 16 s on 4 vCPUs (AMD EPYC).", "r²SCAN+U single point (8 atoms, 98 k-points, spin-polarised): 13 s on 4 vCPUs (AMD EPYC).", "r²SCAN+U search for the lowest filling of the orbitals, 3 runs (8 atoms, spin-polarised, light settings): from 7 s (3×3×3 k-mesh) to 68 s (25 k-points) on 4 vCPUs (AMD EPYC), summing to 1.9 min.", "r²SCAN+U single point, 23 runs: from 6 s (8 atoms, 60 k-points, light settings) to 33 s (8 atoms, 98 k-points, spin-polarised) on 4 vCPUs (AMD EPYC), summing to 5.9 min.", "r²SCAN+U single point (16 atoms, 196 k-points, spin-polarised): 20 s on 16 vCPUs (AMD EPYC).", "r²SCAN+U relaxation (8 atoms, 98 k-points, spin-polarised, 7 steps): 36 s on 4 vCPUs (AMD EPYC).", "r²SCAN+U relaxation, 4 runs (8 atoms, spin-polarised): from 19 s (392 k-points, 2 steps) to 56 s (100 k-points, 11 steps) on 16 vCPUs, summing to 2.1 min.", "r²SCAN+U single point with band energies, 2 runs (8 atoms, 392 k-points, spin-polarised): 13 s (bands at 21 k-points) and 15 s (bands at 262 k-points) on 16 vCPUs (AMD EPYC).", "Together these used 82 vCPU-minutes."]}}